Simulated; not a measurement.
{"formula": "InMo6S8", "space_group": "R-3", "property": "surface energy and work function", "of": {"face": "(1 1 -2 0)", "termination": "S, with S at 1.14 Å beneath it as cut"}, "method": {"name": "r²SCAN on a slab", "program": "dft", "known_error": "In our r²SCAN tests, work functions were 0.2 eV too low on average and up to 0.7 (37 faces of 16 crystals), and five elements' mean surface energies within 21% of measurement; compounds' are untested."}, "notes": ["The surface stress is rough: in our test on one face of a metal, it went from 0.8 to 1.9 N/m with the mesh and the thickness.", "The cut isn't flat, but goes round some atoms.", "The slab is bare and stoichiometric. A learned potential (PET-OMat) chose its cut and starting positions, from which r²SCAN relaxed it. A reconstruction may have been missed, and no other thickness was tried."], "structure": {"cell": {"a": 9.405, "c": 10.905}, "sites": [["In", "3a", 0, 0, 0], ["Mo", "18f", 0.0159, 0.1726, 0.399], ["S", "6c", 0, 0, 0.2317], ["S", "18f", 0.0117, 0.3848, 0.2558]], "relaxed_in": "r²SCAN", "starting_structure": "a calculated one from the Materials Project", "slab": {"atoms": 45, "thickness_A": 14.1, "surface_cell": {"a": 6.53, "b": 9.07, "gamma": 93.0}}}, "values": {"surface_energy_J_per_m2": 0.5, "work_function_eV": 5.32, "tensile_surface_stress_averaged_over_directions_N_per_m": 0.7, "outer_atoms_move_out_from_slab_middle_A": {"S": 0.02}}, "ground_state": {"method": "r²SCAN", "program": "dft", "energy_above_hull_meV_per_atom": 13, "magnetic_order": "none"}, "notes_on_the_results": {"notes": ["The cut breaks 6.8 Mo–S (2.55 Å) and 3.4 Mo–Mo (3.26 Å) bonds per nm², besides 6.8 In–S (3.15 Å) contacts, for the two new faces together."]}, "run_times": {"this_property": ["The learned potential PET-OMat, first guess at the structure, which DFT may not use (15 atoms): 11 s on 4 vCPUs (AMD EPYC).", "The learned potential PET-OMat, screening and relaxations of candidate slabs, 3 runs (at most 112 atoms): from 1.7 min (1 face) to 7.6 min (14 faces) on 16 vCPUs, summing to 11 min.", "r²SCAN relaxation in a fixed cell, 4 runs (cell with vacuum): from 73 s (45 atoms, 24 k-points, 8 steps) to 1.8 min (60 atoms, 16 k-points, 9 steps) on 16 vCPUs (AMD EPYC), summing to 5.8 min.", "r²SCAN single point, 8 runs: from 40 s (15 atoms, 756 k-points) to 1.9 min (30 atoms, 81 k-points, cell with vacuum) on 16 vCPUs (AMD EPYC), summing to 9.3 min.", "Together these used 7.0 vCPU-hours.", "These runs were for 4 cuts of its faces together."]}}